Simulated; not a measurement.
{"property": "formation energy and charge levels of a defect in a 2D semiconductor or insulator", "host": "monolayer SnS (puckered)", "formula": "SnS", "defect": "Na on a site of Sn", "symbol": "Na_Sn", "series": ["Atoms on a site of Sn, in monolayer SnS, with what is put in changing", "Monolayers with Na on the site of a cation, with the host changing"], "method": "Plane-wave PAW DFT in our DFT code, on a free-standing monolayer that repeats only in its plane, with no symmetry and no vibrations. r²SCAN+rVV10 made 72 rough relaxations in a cell of 48 sites at one k-point, from different sites, remade bonds, random moves and net spins, and from the lowest neutral shapes among 120 relaxations in a learned potential. The search had no starts from the learned potential PET-MAD. In 3,051 other cases its starts gave a neutral form over 0.1 eV (4% of a typical gap) below the other first starts' in 1.0%, and such a form of another defect in 2.4%. That test covered only neutral states. r²SCAN+rVV10 relaxed the lowest few at each charge in the main cell of 100 sites at Γ, and HSE06, which has no dispersion here, relaxed the lowest few of those, and each charge's shape at the next. r²SCAN+rVV10 also tried HSE06's lowest. rev-vdW-DF2 relaxed only r²SCAN+rVV10's lowest, or failing that HSE06's. Each of these three functionals has its own lattice, which is held. Forces were brought under 0.025 eV/Å. The charges from −2 to +2 were tried. The screened hybrid is a single point on HSE06's structure. It is r²SCAN with a share of exact exchange that follows the sheet's calculated screening, from 10% at short range to 100% at long range. Spin–orbit coupling is only in the values that name it, which are single points with any moment along the normal. Each listed charge's lowest state in the main cell was tested by our DFT code's search for lower electronic states. A charged cell is corrected to a lone defect by our own form of the dielectric-slab correction (after Komsa and others, Phys. Rev. X 4, 031044), with r²SCAN+rVV10's static polarisabilities and the far atoms' potentials.", "lab_check_and_known_error": "This kind missed its lab check for levels, sites and ionisation energies, and passed it for the type of doping. The levels were measured by tunnelling in Mo and W dichalcogenides on substrates, while these sheets are free, and are themselves uncertain by 0.1 to 0.35 eV. With spin–orbit shifts added, HSE06's one-electron levels missed 21 measured depths by 0.30 eV on average (14% of the gap, against a mark of 10%), mostly by being shallower, and ordered 87% of clearly different pairs rightly. Its charge transition levels missed 12 by 0.29 eV (15%), the screened hybrid's by 0.27 (14%), and both ordered only 55% rightly. HSE06 had the measured type of doping in 24 of 26 cases, and the site, shape or spin in 10 of 14, some of them measured on thicker crystals, and two hosts' ionisation energies missed by 3% on average. Before doubtful measurements were set aside those were 25 of 29, 10 of 15 and, for three hosts, 6%. No formation energy was checked against a measurement. In r²SCAN+rVV10, and mostly in Mo and W dichalcogenides, a cell about twice as large moved formation energies and levels by 0.02 eV on average (under 1% of the mean energy or gap), though a shallow carrier's can move by 0.2. In that functional VASP repeated 49 formation energies to 0.02 eV on average (0.7% of their mean size), and 99 levels to under 0.01 eV (0.3% of the gap). In 59 cases from across this kind, a search with three times the starts found an HSE06 state that was over 0.1 eV lower (4% of a typical gap) at 10 of 195 charges, by up to 0.85 eV, though at none in a Mo or W dichalcogenide.", "definitions": "A defect counts as named while its guests stay near their sites and no other atom leaves its own by most of a bond. Other defects of the same atoms, such as swaps, weren't searched in full. Charge transition levels are thermodynamic, between the lowest shapes and spins found at each charge, and include the weakly screened energy of charging a sheet in vacuum. Of the band gaps, only the screened hybrid's and G₀W₀'s have that energy too, so a level just beyond another method's edge (a negative depth) can be inside a free sheet's gap. The screened hybrid's depths can be a few tenths of an eV too large, as its gap is mostly wider than G₀W₀'s and lacks spin–orbit coupling. A substrate or a dielectric would narrow the gap, and make donors and acceptors shallower. A carrier spreads over the cell if its mean weight on the outer half of the atoms is over 60% of that on all. A charge that is only such a carrier isn't counted, and a method that doesn't hold a charge has no value for its levels. A defect that is positive at mid-gap acts as a donor, and one that is negative as an acceptor, while a neutral one may still be a deep trap. There two charges are given where a level lies within 0.1 eV, and a neutral defect's spread carrier counts as given up. The screening length is 2π times the in-plane polarisability. One-electron levels are Kohn–Sham eigenvalues above that method's valence band, aligned by the far atoms with no charge correction. They're among the ten bands on either side of the last filled one, less those that spread over the cell. Without spin or spin–orbit coupling each holds two electrons. HSE06's solid reservoirs have r²SCAN+rVV10's cells, which are scaled to its own minimum unless they hold layers, chains or molecules. In a limit that is rich in one of the host's elements, the monolayer sets the other's, and no further compound is considered. A method in which the monolayer is unstable against its elements has no such limits. Heights count from the bent sheet, and nearest atoms are in Å from the defect's middle, with z along the normal. Moments are Hirshfeld's. A small v is a vacancy.", "notes": ["In HSE06 the level to the charge +2 lies well inside the valence band, and isn't listed.", "At the charge -2, r²SCAN+rVV10 didn't hold a further electron at the defect."], "host_values": {"lattice_constants_Å": {"HSE06": [3.965, 4.439], "r²SCAN+rVV10": [3.959, 4.353], "rev-vdW-DF2": [4.053, 4.243]}, "bonds_in_HSE06_Å": {"Sn–S": [2.57, 2.66]}, "band_gap_eV": {"HSE06": 2.23, "screened hybrid": 3.08, "r²SCAN+rVV10": 1.87, "rev-vdW-DF2": 1.51, "r²SCAN+rVV10 with spin–orbit coupling": 1.79, "G₀W₀ from r²SCAN, on HSE06's structure": 3.07}, "valence_band_from_the_vacuum_eV": {"HSE06": -5.21, "screened hybrid": -5.67, "r²SCAN+rVV10": -4.95, "rev-vdW-DF2": -4.79, "r²SCAN+rVV10 with spin–orbit coupling": -4.96}, "static_screening_length_in_r²SCAN+rVV10_Å": 79.6, "carriers_trapped_by_the_perfect_sheet": {"about": "In the same cells and methods, the sheet with no defect was searched for a pair of holes or of electrons that traps itself, from joined atoms and broken bonds, and in HSE06 for a single carrier, from a few distortions. A positive depth means that they are lower trapped than in the band, and a negative one that the state is metastable. No barrier to trapping was calculated, and none of this was checked against a measurement.", "states": [{"carriers": "an electron", "structure_in_HSE06": "Of the host's atoms, these have drawn together: S–Sn from 3.37 to 2.67 Å. Of the host's atoms, these have drawn apart: S–Sn from 2.66 to 3.12 Å, S–Sn from 2.66 to 3.15 Å and S–Sn from 2.66 to 3.26 Å. The sheet bends by 0.3 Å across the cell. The largest moment is 0.31 μB, on Sn.", "transition": "(0/-1)", "below_the_conduction_band_eV": {"HSE06": -0.44, "screened hybrid": -0.01}}, {"carriers": "two electrons", "structure_in_HSE06": "Of the host's atoms, these have drawn together: S–Sn from 3.37 to 2.61 Å, S–Sn from 3.37 to 2.69 Å, S–Sn from 3.37 to 2.75 Å and Sn–Sn from 4.16 to 3.01 Å. Of the host's atoms, these have drawn apart: S–Sn from 2.66 to 3.18 Å, S–Sn from 2.66 to 3.24 Å and S–Sn from 2.66 to 3.52 Å. The sheet bends by 0.4 Å across the cell.", "transition": "(0/-2)", "below_the_conduction_band_eV": {"HSE06": -0.16, "screened hybrid": 0.28, "r²SCAN+rVV10": -0.3}}, {"carriers": "a hole", "structure_in_HSE06": "No bond is made or broken. The sheet bends by 0.2 Å across the cell. The largest moment is 0.32 μB, on Sn.", "transition": "(+1/0)", "above_the_valence_band_eV": {"HSE06": -0.15, "screened hybrid": 0.23}}, {"carriers": "two holes", "structure_in_HSE06": "Of the host's atoms, these have drawn together: S–Sn from 3.37 to 2.60 Å (×2). Of the host's atoms, these have drawn apart: S–Sn from 2.66 to 3.47 Å (×2). The sheet bends by 0.5 Å across the cell.", "transition": "(+2/0)", "above_the_valence_band_eV": {"HSE06": -0.08, "screened hybrid": 0.26, "r²SCAN+rVV10": -0.36}}]}, "formation_energy_eV_per_formula_unit": {"HSE06": -0.82, "r²SCAN+rVV10": -0.77, "rev-vdW-DF2": -0.83}}, "formation_energy_when_neutral_eV": {"caution": "Some of these results are doubtful; see the notes after them.", "from bcc Na and α-Sn": {"HSE06": -0.56, "r²SCAN+rVV10": -0.8, "rev-vdW-DF2": -0.65}, "on the two limits": "They are lower bounds, since a guest's own compounds with the host's elements may form first, which can raise them by several eV.", "Sn-rich, with Na from bcc Na": {"HSE06": -0.56, "r²SCAN+rVV10": -0.8, "rev-vdW-DF2": -0.65}, "S-rich, with Na from bcc Na": {"HSE06": -1.38, "r²SCAN+rVV10": -1.57, "rev-vdW-DF2": -1.49}, "notes_on_the_results": {"caution": ["In rev-vdW-DF2 a carrier spreads over the cell, unlike in HSE06."]}}, "charge_with_the_Fermi_level_at_mid_gap": {"HSE06": "-1", "screened hybrid": "-1", "r²SCAN+rVV10": "-1", "rev-vdW-DF2": "-1"}, "charges_stable_within_the_gap": {"HSE06": [1, -1], "screened hybrid": [1, -1]}, "charge_transition_levels": [{"transition": "(+1/0)", "caution": "Some of these results are doubtful; see the notes after them.", "from_the_vacuum_eV": {"HSE06": -4.38, "screened hybrid": -4.53, "r²SCAN+rVV10": -4.6, "rev-vdW-DF2": -4.74, "r²SCAN+rVV10 with spin–orbit coupling": -4.61}, "above_the_valence_band_eV": {"HSE06": 0.83, "screened hybrid": 1.14, "r²SCAN+rVV10": 0.35, "rev-vdW-DF2": 0.05, "r²SCAN+rVV10 with spin–orbit coupling": 0.35}, "below_the_conduction_band_eV": {"HSE06": 1.41, "screened hybrid": 1.94, "r²SCAN+rVV10": 1.52, "rev-vdW-DF2": 1.46, "r²SCAN+rVV10 with spin–orbit coupling": 1.43}, "notes_on_the_results": {"caution": ["In rev-vdW-DF2 a carrier spreads over the cell, unlike in HSE06. In HSE06 the charge 0 is never the lowest (negative U)."]}}, {"transition": "(0/-1)", "caution": "Some of these results are doubtful; see the notes after them.", "from_the_vacuum_eV": {"HSE06": -4.7, "screened hybrid": -4.77, "r²SCAN+rVV10": -4.63, "rev-vdW-DF2": -4.51, "r²SCAN+rVV10 with spin–orbit coupling": -4.65}, "above_the_valence_band_eV": {"HSE06": 0.51, "screened hybrid": 0.9, "r²SCAN+rVV10": 0.32, "rev-vdW-DF2": 0.29, "r²SCAN+rVV10 with spin–orbit coupling": 0.32}, "below_the_conduction_band_eV": {"HSE06": 1.72, "screened hybrid": 2.18, "r²SCAN+rVV10": 1.55, "rev-vdW-DF2": 1.22, "r²SCAN+rVV10 with spin–orbit coupling": 1.47}, "notes_on_the_results": {"caution": ["In rev-vdW-DF2 a carrier spreads over the cell, unlike in HSE06. In HSE06 the charge 0 is never the lowest (negative U)."]}}, {"transition": "(+1/-1)", "from_the_vacuum_eV": {"HSE06": -4.54, "screened hybrid": -4.65, "r²SCAN+rVV10": -4.62, "rev-vdW-DF2": -4.62, "r²SCAN+rVV10 with spin–orbit coupling": -4.63}, "above_the_valence_band_eV": {"HSE06": 0.67, "screened hybrid": 1.02, "r²SCAN+rVV10": 0.34, "rev-vdW-DF2": 0.17, "r²SCAN+rVV10 with spin–orbit coupling": 0.33}, "below_the_conduction_band_eV": {"HSE06": 1.56, "screened hybrid": 2.06, "r²SCAN+rVV10": 1.53, "rev-vdW-DF2": 1.34, "r²SCAN+rVV10 with spin–orbit coupling": 1.45}}], "agreement_of_the_methods": "HSE06, r²SCAN+rVV10 and rev-vdW-DF2 agree on the sign of the formation energy from the elements, and span 0.24 eV, or 30% of the largest. HSE06, screened hybrid, r²SCAN+rVV10 and rev-vdW-DF2 agree on its charge at mid-gap. From the vacuum, the 4 functionals' (+1/0) levels span 0.36 eV, or 16% of HSE06's gap. From the vacuum, the 4 functionals' (0/-1) levels span 0.26 eV, or 12% of HSE06's gap. From the vacuum, the 4 functionals' (+1/-1) levels span 0.11 eV, or 5% of HSE06's gap.", "states": [{"charge": 1, "method": "HSE06", "net_spin_μB": 0, "structure": "One S lies 0.75 Å outwards and 1.04 Å sideways from a site of S, with 2 Sn at 2.38 and 2.64 Å and 1 Na at 3.07 Å. From it, that site's other neighbours are 1 Sn at 4.07 Å. One Na lies 0.30 Å inwards and 0.31 Å sideways from a site of Sn, with 5 S at 2.83, 2.87, 2.98 (×2) and 3.07 Å and 1 Sn at 3.57 Å. Those two sites are 2.57 Å apart. Of the host's atoms, these have drawn together: S–Sn from 3.37 to 2.74 Å. The sheet bends by 0.3 Å across the cell.", "Bader_charges_e": ["S -0.97", "Na +0.87"], "one_electron_levels_in_the_gap_eV": {"HSE06": ["2.05: empty, 55% on Sn, 44% on S"], "r²SCAN+rVV10 with spin–orbit coupling": ["1.45 (×2): empty"]}, "charge_correction_eV": 0.49, "nearest_atoms": ["S 0.50 -0.44 -1.61", "Na -0.26 0.13 1.32", "Sn 1.58 -2.28 -0.55", "S 1.83 -1.78 1.76", "Sn 1.91 1.79 -1.49", "S -2.29 -1.83 1.17", "S -2.12 2.45 1.15", "S 1.68 2.37 1.04", "Sn -2.47 2.34 -1.37", "Sn -2.28 -2.24 -1.32", "S 3.89 0.27 -0.82", "S -0.20 -3.96 -0.85"], "next_states_found": [{"higher_by_eV": {"HSE06": 0.42}, "net_spin_μB": 0, "structure": "One Na lies 0.26 Å sideways from a site of Sn, with 4 S at 2.72, 2.84, 2.96 and 3.07 Å. From it, that site's other neighbours are 1 S at 3.39 Å. Of the host's atoms, these have drawn together: S–Sn from 3.37 to 2.59 Å and S–Sn from 3.37 to 2.60 Å. Of the host's atoms, these have drawn apart: S–Sn from 2.66 to 3.48 Å. The sheet bends by 0.5 Å across the cell."}]}, {"charge": 0, "method": "HSE06", "net_spin_μB": 1, "structure": "One Na lies 0.08 Å inwards and 0.22 Å sideways from a site of Sn, with 5 S at 2.80, 2.84, 2.87, 2.98 and 3.14 Å. The sheet bends by 0.2 Å across the cell.", "largest_moments_μB": ["Sn 0.30", "S 0.13", "S 0.10", "Sn 0.08", "S 0.08", "S 0.06", "S 0.05"], "Bader_charges_e": ["Na +0.87"], "one_electron_levels_in_the_gap_eV": {"HSE06": ["0.17: up, filled, 59% on S, 40% on Sn", "0.88: down, empty, 52% on S, 47% on Sn"], "r²SCAN+rVV10 with spin–orbit coupling": ["0.41: empty"]}, "nearest_atoms": ["Na 0.00 0.00 1.47", "S 2.11 -1.90 1.59", "S -2.03 -2.02 1.23", "S 0.22 0.04 -1.32", "S -1.82 2.34 1.13", "S 2.00 2.40 1.11", "Sn 1.94 -2.18 -0.84", "Sn -1.82 1.82 -1.38", "Sn -3.94 -0.32 1.53"]}, {"charge": -1, "method": "HSE06", "net_spin_μB": 0, "structure": "One Na lies 0.19 Å inwards and 0.14 Å sideways from a site of Sn, with 5 S at 2.73, 2.84 (×2) and 3.10 (×2) Å.", "Bader_charges_e": ["Na +0.87"], "one_electron_levels_in_the_gap_eV": {"HSE06": [], "r²SCAN+rVV10 with spin–orbit coupling": []}, "charge_correction_eV": 0.51, "nearest_atoms": ["Na 0.00 0.00 1.16", "S 0.00 0.30 -1.56", "S -2.07 -1.96 1.10", "S 2.06 -1.96 1.10", "S 1.91 2.43 0.95", "S -1.92 2.42 0.95", "Sn 1.95 1.98 -1.62", "Sn -1.96 1.98 -1.62", "Sn -3.96 -0.25 1.39", "Sn 3.96 -0.25 1.39"]}], "lowest_neutral_shapes_of_the_search": [{"method": "r²SCAN+rVV10, roughly, in the small cell", "above_the_lowest_eV": 0.0, "net_spin_μB": 1, "structure": "One Na lies 0.13 Å inwards and 0.26 Å sideways from a site of Sn, with 5 S at 2.83 (×2), 2.88, 2.91 and 3.07 Å."}, {"method": "r²SCAN+rVV10, roughly, in the small cell", "above_the_lowest_eV": 0.06, "net_spin_μB": 1, "structure": "One Na lies 0.17 Å inwards and 0.19 Å sideways from a site of Sn, with 5 S at 2.80 (×2), 2.87 and 3.05 (×2) Å."}], "run_times": ["r²SCAN+rVV10 single point in our DFT code (48 atoms): 20 s on 4 vCPUs (AMD EPYC).", "r²SCAN+rVV10 rough relaxations of the search, up to eight in turn, in our DFT code, 16 runs (48 atoms): 89 to 3,440 s each on 4 vCPUs (AMD EPYC 9755).", "relaxations with a learned potential, and not DFT (48 atoms): 5 s on one shared H100.", "r²SCAN+rVV10 single point in our DFT code, 6 runs (100 atoms): 27 to 134 s each on 16 vCPUs (AMD EPYC, AMD EPYC 9755).", "r²SCAN+rVV10 relaxation in our DFT code, 14 runs (100 atoms): 110 to 526 s each on 16 vCPUs (AMD EPYC 9755, Intel Xeon 6975P-C).", "HSE06 single point in our DFT code (100 atoms): 14 s on one H100.", "HSE06 relaxation in our DFT code, 13 runs (100 atoms): 12 to 41 s each on one H100.", "HSE06 search for a lower electronic state in our DFT code, 5 runs (100 atoms): 27 to 35 s each on one H100.", "r²SCAN+rVV10 search for a lower electronic state in our DFT code, 4 runs (100 atoms): 157 to 360 s each on 16 vCPUs (AMD EPYC 9755, Intel Xeon 6975P-C).", "screened hybrid single point in our DFT code (100 atoms): 29 s on one H100.", "screened hybrid single point with a search for a lower electronic state in our DFT code, 4 runs (100 atoms): 35 to 79 s each on one H100.", "rev-vdW-DF2 single point in our DFT code (100 atoms): 29 s on 16 vCPUs (AMD EPYC).", "rev-vdW-DF2 relaxation with a search for a lower electronic state in our DFT code, 4 runs (100 atoms): 120 to 349 s each on 16 vCPUs (AMD EPYC 9755).", "r²SCAN+rVV10 spin–orbit single point in our DFT code (100 atoms): 15 s on one H200.", "r²SCAN+rVV10 spin–orbit single point with a search for a lower electronic state in our DFT code, 4 runs (100 atoms): 12 to 34 s each on one H100."]}